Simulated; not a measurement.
{"formula": "Cs3Au2I7", "space_group": "I4/mmm", "property": "electric field gradients and quadrupole couplings", "method": {"name": "r²SCAN+rVV10", "program": "dft", "known_error": "In our tests on 74 crystals, 83 quadrupole couplings of various elements lay typically 10% from the measured ones, and within 25% four times in five, though small ones can be far off."}, "notes": ["The gradients are for atoms at rest. Vzz is the tensor's principal value of largest size. A coupling is the size of eQVzz/h, for the isotope's tabulated quadrupole moment Q (Stone, IAEA, INDC(NDS)-0833, 2021). A site's number counts its element's sites in the structure's order. The gradients are calculated with harder PAW data than usual, which can change the gradients at elements other than Au by about a tenth.", "Spin–orbit coupling is left out, which can move the gradients at and beside Au and I. In our tests it moved some heavy elements' by next to nothing, and Bi's in Bi₂Se₃ by over half."], "caution": "Some of these results are doubtful; see the notes after them.", "values": {"sites": {"Cs1": {"Vzz_1e21_V_per_m2": -0.2, "asymmetry": 0.0, "isotope": "133Cs", "quadrupole_coupling_size_MHz": 0.016, "highest_NQR_line_MHz": 0.004}, "Cs2": {"Vzz_1e21_V_per_m2": -0.29, "asymmetry": 0.0, "isotope": "133Cs", "quadrupole_coupling_size_MHz": 0.024, "highest_NQR_line_MHz": 0.005}, "I1": {"Vzz_1e21_V_per_m2": 98.7, "asymmetry": 0.0, "isotope": "127I", "quadrupole_coupling_size_MHz": 1642, "highest_NQR_line_MHz": 493}, "I2": {"Vzz_1e21_V_per_m2": 40.7, "asymmetry": 0.0, "isotope": "127I", "quadrupole_coupling_size_MHz": 677, "highest_NQR_line_MHz": 203}, "I3": {"Vzz_1e21_V_per_m2": 75.9, "asymmetry": 0.04, "isotope": "127I", "quadrupole_coupling_size_MHz": 1262, "highest_NQR_line_MHz": 379}}}, "structure": {"cell": {"a": 5.765, "c": 29.715}, "sites": [["Cs", "2a", 0, 0, 0], ["Cs", "4e", 0, 0, 0.1792], ["Au", "4e", 0, 0, 0.4039], ["I", "2b", 0, 0, 0.5], ["I", "4e", 0, 0, 0.3073], ["I", "8g", 0, 0.5, 0.0917]], "relaxed_in": "r²SCAN+rVV10", "starting_structure": "a calculated one from the Alexandria database"}, "ground_state": {"method": "r²SCAN+rVV10", "program": "dft", "energy_above_hull_meV_per_atom": 41, "magnetic_order": "none"}, "notes_on_the_results": {"notes": ["At Au, a coarser mesh of k-points changes the gradient by 21%.", "By Löwdin's projections, Au's d orbitals hold 9.65 electrons, and dxy + dx²−y² − (dxz + dyz)/2 − dz² is +0.02, with z along the axis of Vzz. These counts move charge from anions to cations, so they compare only between sites with like neighbours, and to about 0.03 electron. A positive imbalance makes Vzz more positive, but uneven p orbitals, which aren't counted, often outweigh it.", "At Cs1, Cs2, I1, I2 and I3, a coarser mesh of k-points may change the gradient by up to a quarter, or by 0.04 × 10²¹ V/m² where it is small.", "The remaining notes are on the crystal's structure and ground state.", "In our runs, under 1% of the halogen-rich crystals that began from a measured structure were metals without moments. So the real crystal may distort, split its valences or take moments, and have a gap, though HSE06 seldom opened one in such a metal's own structure."]}, "run_times": {"this_property": ["r²SCAN+rVV10 single point with electric field gradients, 2 runs (12 atoms, 800 eV cutoff): 29 s (243 k-points) and 72 s (512 k-points) on 16 vCPUs (Intel Xeon).", "r²SCAN+rVV10 single point (12 atoms, 243 k-points): 29 s on 16 vCPUs (Intel Xeon).", "Together these used 35 vCPU-minutes."]}}